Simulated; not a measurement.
{"formula": "CuC3H6S3I", "space_group": "P-1", "property": "spin–orbit splittings at the band edges", "method": {"name": "r²SCAN with spin–orbit coupling", "program": "dft", "known_error": "In our tests on 11 semiconductors with no atom heavier than tellurium, r²SCAN's split-off energies were typically 5% under the measured ones (in Carrier and Wei, arXiv:cond-mat/0403409), while its gaps are usually too narrow, and its spin splittings have had only one test against measurement (Sakano et al., arXiv:1205.3005)."}, "notes": ["The bands, and so the gap, were made self-consistent with spin–orbit coupling, with no atom moved.", "The crystal has an inversion, which with time reversal keeps every level twofold, so no band's spins are split.", "Coordinates of k are in the reciprocal axes of the conventional cell.", "The remaining notes are on the crystal's structure and ground state.", "r²SCAN binds monovalent Cu in halides too weakly against divalent Cu and the metal, by 0.3 to 0.5 eV for each Cu atom in our tests against measurement. So it makes the real CuCl, CuBr and CuI unstable, and halides with less Cu too stable.", "r²SCAN+rVV10 puts Cu's and Ag's filled d levels too high, so such a compound's gap is typically 0.6 to 1.1 eV too narrow, and can close."], "values": {"r²SCAN_gap_without_the_coupling_eV": 1.33, "r²SCAN_gap_with_the_coupling_eV": 1.27, "valence_top_at": "Γ", "conduction_bottom_at": "near k = (0.49, 0.22, 0.55)", "valence_spin_splitting_meV": 0, "valence_spin_splitting_coefficient_α_eV_Å": 0, "conduction_spin_splitting_meV": 0, "conduction_spin_splitting_coefficient_α_eV_Å": 0}, "structure": {"cell": {"a": 4.09, "b": 9.828, "c": 10.768, "alpha": 79.69, "beta": 77.7, "gamma": 77.94}, "sites": [["Cu", "2i", 0.234, 0.0608, 0.0812], ["C", "2i", 0.1052, 0.3051, 0.2614], ["C", "2i", 0.1448, 0.7538, 0.4768], ["C", "2i", 0.3496, 0.5516, 0.1715], ["H", "2i", 0.084, 0.2674, 0.5471], ["H", "2i", 0.1804, 0.5864, 0.1019], ["H", "2i", 0.2413, 0.836, 0.4046], ["H", "2i", 0.3395, 0.659, 0.4799], ["H", "2i", 0.4065, 0.6429, 0.2018], ["H", "2i", 0.417, 0.514, 0.8697], ["S", "2i", 0.0522, 0.8246, 0.6263], ["S", "2i", 0.1461, 0.4557, 0.3149], ["S", "2i", 0.2104, 0.2803, 0.1077], ["I", "2i", 0.2434, 0.0923, 0.8272]], "relaxed_in": "r²SCAN+rVV10", "starting_structure": "a measured one from the Crystallography Open Database"}, "ground_state": {"method": "r²SCAN+rVV10", "program": "dft", "energy_above_hull_meV_per_atom": 90, "magnetic_order": "none"}, "notes_on_the_results": {"notes": ["Without the coupling, neither edge is a threefold level that lies clear of the other bands, so no split-off energy is given.", "The remaining notes are on the crystal's structure and ground state.", "Its volume ends 6% smaller than in the measured structure from which it began. The calculation leaves out thermal and zero-point expansion."]}, "run_times": {"this_property": ["r²SCAN single point (28 atoms, 24 k-points): 17 s on 4 vCPUs (AMD EPYC).", "r²SCAN single point (28 atoms, 108 k-points): 13 s on 16 vCPUs (AMD EPYC).", "r²SCAN single point with band energies, 2 runs (28 atoms, 24 k-points): 11 s (bands at 23 k-points) and 17 s (bands at 99 k-points) on 16 vCPUs (AMD EPYC).", "r²SCAN+SOC single point with band energies (28 atoms, 24 k-points, with a search for the band edges over many further k-points): 32 s on 16 vCPUs (AMD EPYC).", "Together these used 21 vCPU-minutes."]}}